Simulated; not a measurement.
{"formula": "Nb3V", "space_group": "Cmcm", "property": "relaxed structure and formation energy", "method": {"name": "r²SCAN", "program": "dft", "known_error": "On magnetic metals in our tests, it missed measured formation enthalpies by 0.08 eV per atom and volumes by 2% on average. Its competing phases and elements may have used any of our builds. Put on one zero, their energies agreed within 0.13 meV per atom in nine of ten, but about one magnetic run in fifty ended in another state."}, "notes": ["A learned potential took the relaxation's first steps, and DFT finished it. No distortion of lower symmetry was looked for, except any that an order of spins or orbitals brings, so the crystal may be unstable against one.", "The hull is built from a list of measured and predicted phases of these elements, in the same method. Most of those were relaxed by a learned potential and then loosely by DFT, which in a few left the potential's cell as it was.", "In our tests the cohesive energies of 22 transition metals missed by 0.4 eV per atom on average, and a compound carries its elements' errors in proportion.", "The states at the Fermi level are averaged over about 0.1 eV.", "A label such as Nb1 counts that element's sites, in the structure's order.", "The formation energy is relative to bcc Nb and bcc V.", "Our list of phases has no other structure of this formula, so none was compared.", "r²SCAN can give a metal moments that are too large, or that the real one lacks, and can choose the wrong order."], "caution": "Some of these results are doubtful; see the notes after them.", "structure": {"cell": {"a": 9.203, "b": 9.149, "c": 3.261}, "sites": [["Nb", "4c", 0, 0.1281, 0.25], ["Nb", "8g", 0.2461, 0.3755, 0.25], ["V", "4c", 0, 0.6221, 0.25]], "relaxed_in": "r²SCAN", "before_relaxation": {"source": "a calculated one from the Alexandria database", "space_group": "Cmcm", "cell": {"a": 9.092, "b": 9.285, "c": 3.252}, "sites": [["Nb", "4c", 0, 0.1295, 0.25], ["Nb", "8g", 0.243, 0.3756, 0.25], ["V", "4c", 0, 0.6196, 0.25]]}}, "values": {"formation_energy_eV_per_atom": 0.034, "energy_above_hull_meV_per_atom": 58, "cohesive_energy_eV_per_atom": 5.96, "band_gap_eV": 0.0, "states_at_fermi_level_per_eV_per_atom": 1.09, "unenhanced_sommerfeld_coefficient_mJ_per_K2_per_mol_of_atoms": 2.57, "density_g_per_cm3": 7.98, "volume_Å3_per_atom": 17.16, "magnetic_order": "antiferromagnetic", "kind_of_order_is_decided_in_this_method": true, "net_moment_μB_per_formula_unit": 0.0, "dimensions_of_bonding": 3, "is_polar": false, "nearest_neighbours_Å": {"V–V": 2.77, "Nb–V": 2.79}, "neighbours": {"Nb1": "2 V at 2.81 Å and 12 Nb (6 at 2.85 to 2.86 and 6 at 3.20 to 3.29 Å)", "Nb2": "4 V (2 at 2.79, 1 at 3.20 and 1 at 3.29 Å) and 10 Nb (6 at 2.80 to 2.85 and 4 at 3.20 to 3.29 Å)", "V": "4 V (2 at 2.77 and 2 at 3.26 Å) and 10 Nb (6 at 2.79 to 2.81 and 4 at 3.20 to 3.29 Å)"}, "lowest_mixture_of_other_formulas": [{"formula": "Nb", "share_of_atoms": 0.625}, {"formula": "NbV2", "space_group": "P6_3/mmc", "share_of_atoms": 0.375, "formation_energy_eV_per_atom": -0.063, "structure_is_by_analogy": true}], "energy_above_that_mixture_meV_per_atom": 58}, "measured": ["Measured on Nb0.75V0.25 (alloy, Im-3m): Sommerfeld coefficient 7.65 mJ/(K²·mol of atoms)."], "notes_on_the_results": {"notes": ["The relaxed crystal is itself among the listed phases, one from Alexandria.", "A non-collinear magnetic order, of which none was calculated, is likely to be lower.", "In its magnetic order, a distortion shifts atoms by up to 0.01 Å, which is averaged out in the structure that is given."]}, "run_times": {"relaxation_and_ground_state": ["The learned potential PET-OMat, first guess at the structure, which DFT may not use (8 atoms): 14 s on 4 vCPUs (AMD EPYC).", "r²SCAN single point, 15 runs: from 6 s (8 atoms, 72 k-points, spin-polarised) to 6.8 min (16 atoms, 320 k-points, spin-polarised) on 4 vCPUs, summing to 16 min.", "r²SCAN single point, 2 runs (spin-polarised, light settings): 7 s (16 atoms, 112 k-points) and 21 s (32 atoms, 64 k-points) on 16 vCPUs (AMD EPYC).", "r²SCAN relaxation, 2 runs (8 atoms, spin-polarised): 34 s (288 k-points, 7 steps) and 41 s (640 k-points, 6 steps) on 4 vCPUs (AMD EPYC 9R45).", "r²SCAN relaxation (16 atoms, 144 k-points, spin-polarised, 6 steps): 19 s on 16 vCPUs (AMD EPYC).", "r²SCAN single point with band energies (16 atoms, 320 k-points, bands at 258 k-points, spin-polarised): 5 s on one H100 GPU.", "Together these used 82 vCPU-minutes and 5 s of an H100."]}}